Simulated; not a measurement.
{"step": "CHNH2* → CNH2* + H*", "face": "TaSi₂(10-12)", "about": "Part of a network of reactions for the thermal atomic layer deposition of TaSi2 on itself. The slab was cut from the crystal at rev-vdW-DF2's lattice (a = 4.800, c = 6.586 Å), and is 7.6 Å thick, with its lowest 52% of atoms held and Si outermost. In rev-vdW-DF2 it had the lowest surface energy of 24 endings of 6 low-index faces that aren't polar, each in its smallest cell, at chemical potentials midway between those of the film's equilibria with its two neighbouring solids. In rev-vdW-DF2's tests of this slab with Cl, CO and an adatom, a finer k-mesh than the energies' moved an energy of adsorption by up to 0.009 eV (0.6%), a wider cell (where the site was the same) by 0.01 eV (0.7%), and more held layers by 0.06 eV (3.8%), where the percentages are of those energies' mean size.", "method": "Plane-wave PAW DFT in our DFT code. rev-vdW-DF2 made the structures and vibrations, from starts that learned potentials proposed, and r²SCAN+rVV10, optB88-vdW and RPBE are single points on those structures. optB88-vdW is close kin to rev-vdW-DF2, so their agreement shows little, and RPBE has no dispersion, so it binds large fragments too weakly. A star marks what is adsorbed. Each fragment is alone in its cell on a clean face, where a film that grows is crowded and rough. Energies are electronic, with no zero-point energy unless they say so. The slab is Ta27Si60, with its lowest 45 atoms held, in a cell of 1.53 nm² by 22.5 Å, with a dipole correction. Its k-mesh is 2×2 shifted for structures and 3×3 shifted for energies, which are extrapolated from a Gaussian smearing of 0.2 eV. Each energy had a search for lower electronic states. rev-vdW-DF2's also tested for a magnet, and the other methods have spin only where it found one. Wavenumbers are with the slab held still, so by the reduced mass the stretch of a bond to one of its atoms is too low, by up to about half where that atom is much the lighter. Reactants and products are each at their lowest found, and apart, from runs that aren't among those timed here. Atoms count as bonded within 1.22 times the sum of their covalent radii plus 0.1 Å, and hollows of different stacking aren't told apart.", "search": "The learned potential PET-MAD began 18 scans and 40 guesses with the bonds half made, and refined the lowest, which it also tried at 24 other places. Another learned potential climbed from 32 copies of the lowest tops. DFT tried 2 of the lowest paths, and a lower one may exist. Moves between sites and conformers are taken to be faster than the step. One calculator jumped between all these structures, which is the likely cause of any warning on its trajectory's energy.", "known_errors": ["Against 15 barriers of small molecules on Ru, Rh, Ir and NiAl, derived from measurements (three are those of functionals that match molecular beams, one of them RPBE), the mean absolute error was 0.41 eV (46% of the mean size) in rev-vdW-DF2, 0.50 (55%) in r²SCAN+rVV10, 0.35 (39%) in optB88-vdW and 0.16 (18%) in RPBE. On average rev-vdW-DF2 put the 7 from the gas 0.56 eV (77%) too low, the 5 splittings on the surface 0.29 eV (31%) too low and the 3 recombinations 0.28 eV (22%) too high. In rev-vdW-DF2, 29 differences between them of over 0.2 eV (0.87 on average) were 58% off, and 86% had the right sign. So rev-vdW-DF2 missed our pass mark (0.2 eV and 25%, with differences under 50% off and 85% right in sign). RPBE met it. Trends between faces are barely tested. No measured case had a halogen, a precursor or a large ligand, or was on Mo or a silicide.", "A random 162 steps were searched again on PET-MAD alone, about three times as hard and from another seed. In rev-vdW-DF2 its top was over 0.1 eV lower (about 14% of a typical barrier) in 24, and that much higher in 11. Only 10 of the lower ones were converged saddles that lead to the products, and those were at most 0.5 eV lower.", "As a test of the program alone, VASP made r²SCAN+rVV10 single points on the same structures for 1099 steps of smaller fragments without spin. Its barriers differed from our DFT code's by a mean 0.004 eV (0.6% of their mean size), and by at most 0.03."], "outcome": "The top is a saddle that was converged on DFT's forces, with a negative curvature along its mode. DFT relaxations from its two sides gave the structures before and after it. Those could stop at 0.05 eV/Å, so either may be a shelf and no true minimum.", "top_above_the_reactants_eV": {"rev-vdW-DF2": 0.88, "r²SCAN+rVV10": 0.96, "optB88-vdW": 0.96, "RPBE": 0.95, "range": "0.08 eV, 9% of their mean size (0.08 eV without RPBE)"}, "reaction_energy_eV": {"rev-vdW-DF2": -0.02, "r²SCAN+rVV10": -0.03, "optB88-vdW": 0.03, "RPBE": 0.06, "range": "0.09 eV, of values near zero (0.06 eV without RPBE)", "signs": "too near zero to tell"}, "rates": {"about": "By transition-state theory, at kT/h over the highest in free energy of the top and the two sides, with no tunnelling, diffusion or count of equivalent paths. Where two fragments meet, a constant is per site, and is to be multiplied by both coverages. The adsorbate's atoms vibrate harmonically on a rigid slab, with imaginary modes and those under 50 cm⁻¹ raised to that, which understates the entropy of what is loosely bound.", "°C": [200, 300, 400], "forward": {"rev-vdW-DF2_zero_point_change_to_the_top_eV": -0.15, "rev-vdW-DF2_prefactor_over_the_top_at_300_°C_per_s": "1.0e+13", "log10_rate_constant_per_s": {"rev-vdW-DF2": [5.2, 6.6, 7.6], "r²SCAN+rVV10": [4.3, 5.9, 7.0], "optB88-vdW": [4.3, 5.9, 7.0], "RPBE": [4.4, 6.0, 7.1], "range": [0.9, 0.7, 0.6], "range_without_RPBE": [0.9, 0.7, 0.6]}}, "backward": {"rev-vdW-DF2_zero_point_change_to_the_top_eV": -0.04, "rev-vdW-DF2_prefactor_over_the_top_at_300_°C_per_s": "9.1e+12", "log10_rate_constant_per_s": {"rev-vdW-DF2": [3.7, 5.4, 6.6], "r²SCAN+rVV10": [2.7, 4.6, 5.9], "optB88-vdW": [3.4, 5.1, 6.3], "RPBE": [3.8, 5.4, 6.6], "range": [1.1, 0.8, 0.7], "range_without_RPBE": [1.0, 0.8, 0.7]}}}, "in_rev-vdW-DF2": {"apart": {"CHNH2*": "C to 1 Si and 2 Ta; N to 1 Ta", "CNH2*": "C to 1 Si and 2 Ta; N to 1 Ta", "H*": "H to 1 Si and 1 Ta"}, "along_the_path": {"before": {"eV_against_the_top_on_the_structures_mesh": -0.88, "parting_C1–H2_Å": 1.1, "bonded": "C to 1 Si and 2 Ta; N to 1 Ta"}, "top": {"eV_against_the_top_on_the_structures_mesh": 0.0, "parting_C1–H2_Å": 1.61, "bonded": "C to 1 Si and 2 Ta; H to 1 Ta; N to 1 Ta"}, "after": {"eV_against_the_top_on_the_structures_mesh": -0.52, "parting_C1–H2_Å": 2.51, "bonded": "C to 1 Si and 2 Ta; H to 1 Si and 1 Ta; N to 1 Ta"}}, "at_the_top": {"bonds_to_the_slab_Å": {"C1–Si(s)": [1.88], "C1–Ta(s)": [2.18, 2.32], "H2–Ta(s)": [1.86], "N3–Ta(s)": [2.32]}, "own_bonds_Å": {"C1–N3": 1.42, "N3–H4": 1.02, "N3–H5": 1.02}, "bader_charge_e": -1.27, "bader_charges_e": {"C1": -0.82, "H2": -0.14, "N3": -1.1, "H4": 0.39, "H5": 0.4}, "work_function_eV": {"clean": 4.94, "with_it": 4.5}, "d_band_centre_of_the_bonded_atoms_when_clean_eV": 0.59, "largest_move_of_a_slab_atom_Å": 0.9, "wavenumbers_cm-1": "1091i 188 297 356 389 508 562 628 782 1118 1162 1558 1668 3305 3413", "structure_Å": "C1 0.00 0.00 0.07; H2 -0.26 1.59 0.08; N3 1.08 -0.01 0.98; H4 1.32 0.86 1.47; H5 1.15 -0.84 1.59; Ta(s) -1.04 1.07 -1.53; Ta(s) 1.96 -0.08 -1.16; Si(s) -1.28 -1.37 -0.12"}}, "doubts": ["Some of these results are doubtful; see the notes after them."], "notes_on_the_results": {"doubts": ["CHNH2* moves an atom of the slab by 1.07 Å, so it doesn't simply lie on the face as that was cut.", "CNH2* moves an atom of the slab by 0.85 Å, so it doesn't simply lie on the face as that was cut.", "The top moves an atom of the slab by 0.9 Å, so it doesn't simply lie on the face as that was cut."]}, "run_times": ["a search for a fragment's poses with the learned potential PET-MAD (92 atoms): 151 s on 16 vCPUs (AMD EPYC).", "a search for a step's saddles with the learned potential PET-MAD (92 atoms): 1,053 s on 16 vCPUs (Intel Xeon).", "rev-vdW-DF2 search for a saddle and its ends in our DFT code, with the learned potential PET-MAD choosing the steps (92 atoms): 2,503 s on 16 vCPUs (Intel Xeon).", "rev-vdW-DF2 relaxation of a slab in our DFT code (87 atoms): 36 s on 16 vCPUs (AMD EPYC).", "rev-vdW-DF2 single point on a slab in our DFT code, with a search for lower electronic states, 3 runs (87 to 92 atoms): 24 to 800 s each on 16 vCPUs (AMD EPYC, Intel Xeon).", "r²SCAN+rVV10 single point on a slab in our DFT code, with a search for lower electronic states, 2 runs (87 to 92 atoms): 109 to 671 s each on 16 vCPUs (AMD EPYC, Intel Xeon).", "optB88-vdW single point on a slab in our DFT code, with a search for lower electronic states, 2 runs (87 to 92 atoms): 45 to 171 s each on 16 vCPUs (AMD EPYC, Intel Xeon).", "RPBE single point on a slab in our DFT code, with a search for lower electronic states, 2 runs (87 to 92 atoms): 39 to 62 s each on 16 vCPUs (AMD EPYC).", "searches for saddles and their ends with a learned potential, and not DFT (92 atoms): 30 s on one shared H100.", "rev-vdW-DF2 force constants of an adsorbate by finite differences in our DFT code (92 atoms): 2,068 s on 16 vCPUs (Intel Xeon)."]}